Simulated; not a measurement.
{"what": "Modifying a surface, as before an etch: O replaced by 2 Cl, on bare rutile TiO₂(110)", "coverage": "4 exchanges in the cell, which is 3.5 per nm², or 2/3 for each (1×1) cell of the unreconstructed face", "series": "The coverage changes, through 1, 2, 3, 4, 6 and 9 in the cell.", "method": "Plane-wave PAW DFT in our DFT code, with a smooth cutoff centred on 570 eV, a Γ-centred 2×2 mesh, a dipole correction, and Gaussian smearing of 0.02 eV, extrapolated to zero. Slabs and gases were relaxed in r²SCAN+rVV10. RPBE, rev-vdW-DF2 and HSE06 are single points on the r²SCAN+rVV10 structures and lattice, and of those only rev-vdW-DF2 has dispersion. The cell keeps the untreated lattice, so a modified layer can be strained. Energies have no zero-point, thermal or spin–orbit terms, and none is a barrier. Each slab's energy had a search for lower electronic states, spin-polarised ones included (a lighter one in HSE06). Each gas is the lowest of a few shapes, in each functional's own lowest spin, which needn't be the measured ground state.", "starting_surface": "Ti₃₆H₁₂O₇₈, over 114.8 Å². The slab was cut from the bulk crystal, with 3 trilayers, of which the lowest is held. Its back has split water, which stands in for the crystal below. Binding on this face swings with the number of layers. On the bare slab, split water is bound about 0.1 eV (8%) more strongly than the mean for six and seven layers, and NH₃ within 2% of it. The slab's highest filled level lies in its lower half, about 0.3 eV inside the upper half's gap.", "search": "Basin hopping with short anneals, on the learned potentials PET-MAD-XS and PET-MAD-S (1.6), which have no spin, tried 10,191 structures, with the added atoms on the surface, in its bonds and beneath it. The lowest structures at a lower coverage (repeated at other sites) and with other added elements were also tried here, first on a learned potential. The surface's own atoms could move, but none was added or lost beyond the exchange, which fixes only the net composition. A structure didn't count if a molecule had come off, if two like added atoms had bonded, if one lay among the held atoms, or if it stood over 6 Å above the starting top. DFT calculated 16 of them and relaxed 11, with PET-MAD-S choosing the optimiser's steps. The lowest in this cell needn't be the real surface's form, nor one that it can reach.", "known_errors": "This surface's values haven't been checked against measurements. On elemental metals, r²SCAN+rVV10 overbound 14 measured adatoms by a mean 12% of their bonds (0.41 eV), and RPBE erred by 5%. Against nine measured enthalpies of reactions among main-group gases, the bare electronic energies were off by a mean 2% (0.16 eV) in r²SCAN+rVV10, 8% in RPBE, 5% in rev-vdW-DF2 and 2% in HSE06. Against four of tungsten's fluorides, which also lack spin–orbit coupling, r²SCAN+rVV10 overbound by a mean 7% (0.9 eV). Removal energies haven't been checked against measurements, and aren't etch rates. They can jump by several eV between coverages, with how well the hole heals. Of about 1,600 whose remaining atoms another calculation also reached, a fifth were over 10% lower with the rest in its lowest known form. RPBE's removal energies can be far below the others'. In one test each on Si, TiN and HfO₂, relaxing the slabs in RPBE at its own volume raised them by 1, 5 and 19% (up to 0.65 eV), which closed under a fifth of that difference. A second search, twice as hard and from another seed, ended over 0.05 eV a cell above or below the first in 3 of 78 plain overlayers, and in 33 of 76 rebuilt layers. Those 33 differed by a median 3% of the mean reaction energy (0.04 eV), and four by over 10%. On the same structures and one k-point, VASP differed from our DFT code by a mean 0.7% in both 173 reaction energies (0.01 eV) and 100 removal energies (0.03 eV).", "lowest_structure_in_r²SCAN+rVV10": "The added atoms lie on the surface, and break none of its back bonds.", "reaction_energies_eV (negative is downhill)": [{"reaction": "O(surface) + 2 HCl(g) → 2 Cl(surface) + H₂O(g)", "mean_from_the_starting_surface": {"r²SCAN+rVV10": -0.97, "RPBE": -0.07, "rev-vdW-DF2": -0.82, "HSE06": -0.57}, "methods_on_its_sign": "they agree", "mean_from_3_to_4_in_the_cell": {"r²SCAN+rVV10": -0.55, "RPBE": 0.5, "rev-vdW-DF2": -0.44, "HSE06": -0.07}}, {"reaction": "O(surface) + Cl₂(g) → 2 Cl(surface) + 1/2 O₂(g)", "mean_from_the_starting_surface": {"r²SCAN+rVV10": -0.41, "RPBE": 0.47, "rev-vdW-DF2": -0.12, "HSE06": 0.09}, "methods_on_its_sign": "they disagree, though the two with dispersion agree"}], "taking_off_an_atom": {"about": "The energy to take one atom of the surface into the gas, alone or with ligands from within 5 Å. PET-MAD-S ranked up to 12 unlike atoms that have enough within that reach, mostly with only their own and the nearest others, and DFT relaxed what the easiest of those left behind. That had no further search, so each value is an upper bound on its reaction's energy in this cell. A lone atom was taken from a modified site. Bonds and moves are net changes, since a like atom can drop into the hole. Only these products were tried.", "from_this_surface": [{"leaves_as": "TiCl₄(g)", "its_unpaired_electrons_in_r²SCAN+rVV10": 0, "energy_eV": {"r²SCAN+rVV10": 3.35, "RPBE": -0.49, "rev-vdW-DF2": 2.66, "HSE06": 1.72}, "methods_on_the_sign": "they disagree, though the two with dispersion agree", "bonds_cut": {"Ti–O": 4, "Ti–Cl": 4}, "its_ligands": "It had 2 of its 4 ligands, and took 2 from other atoms.", "atoms_tried": 6, "largest_move_of_the_rest_Å": 0.37}]}, "the_modified_layer": {"about": "All in r²SCAN+rVV10, as means over each group. For the surface's own atoms, two numbers are the values before and after the modification. Bonds are judged by distance. A back bond joins two of the starting surface's atoms, other than H and terminal groups, and counts as broken once it's 25% longer or another atom has gone into it. ICOHP (more negative for a stronger covalent bond, and not a bond energy) and the bond order ICOBI come from our DFT code's own, still provisional projection, and compare only between bonds of the same elements. Bader's charges are left out where their basins are in doubt. Löwdin's depend on the projection, and show only trends.", "added_atoms": [{"atoms": "4 Cl, bonded to 1 Ti", "height_over_those_Å": 2.21, "Bader_charge_e": -0.5, "Löwdin_charge_e": -0.24, "Cl–Ti": {"length_Å": 2.216, "ICOHP_eV": -4.91, "ICOBI": 1.06}}, {"atoms": "4 Cl, bonded to 2 Ti", "height_over_those_Å": 1.87, "Bader_charge_e": -0.57, "Löwdin_charge_e": -0.25, "Cl–Ti": {"length_Å": 2.411, "range_Å": [2.34, 2.48], "ICOHP_eV": -2.93, "ICOBI": 0.5}}], "lowest_and_highest_added_atom_over_the_starting_top_Å": [0.54, 1.14], "mean_distance_to_the_nearest_like_added_atom_Å": {"Cl": 3.18}, "the_surface's_atoms": [{"atoms": "8 Ti, bonded to 1 Cl of the added atoms", "rise_Å": 0.1, "Bader_charge_e": [2.33, 2.3], "change_of_Löwdin_charge_e": -0.09, "back_bonds_an_atom": {"before": 5.5, "kept": 5.0, "lost_in_the_exchange": 0.5}, "kept_back_bonds": {"to": "O", "length_Å": [1.961, 1.978], "ICOHP_eV": [-4.24, -4.03], "ICOBI": [0.636, 0.59]}}, {"atoms": "2 Ti, bonded to 2 Cl of the added atoms", "rise_Å": -0.34, "Bader_charge_e": [2.34, 2.28], "change_of_Löwdin_charge_e": -0.09, "back_bonds_an_atom": {"before": 6.0, "kept": 4.0, "lost_in_the_exchange": 2.0}, "kept_back_bonds": {"to": "O", "length_Å": [2.059, 1.906], "ICOHP_eV": [-3.21, -4.84], "ICOBI": [0.433, 0.738]}}], "broken_back_bonds_in_the_cell": 0}, "levels_eV": {"about": "The edges are the highest filled and lowest empty levels on the mesh, from the vacuum over the top face. The whole slab's are often states of its untreated back, so the upper half's take only levels with a third or more of their weight above about the starting slab's middle, and can jump by 1 eV or more as a level crosses that share. They are a thin slab's, which may be surface states, and aren't the bulk's ionisation energy or electron affinity.", "edges": {"r²SCAN+rVV10": {"before": {"whole_slab": [-7.53, -5.29], "upper_half": [-7.93, -5.29]}, "after": {"whole_slab": [-8.12, -6.3], "upper_half": [-8.12, -6.11]}}, "HSE06": {"before": {"whole_slab": [-8.27, -4.87], "upper_half": [-8.65, -4.87]}, "after": {"whole_slab": [-8.68, -5.92], "upper_half": [-8.68, -5.72]}}}, "rise_of_the_vacuum_level_over_the_held_atoms'_potential": {"r²SCAN+rVV10": 1.08, "RPBE": 1.11, "rev-vdW-DF2": 0.96, "HSE06": 1.11}}, "other_structures": {"others_that_r²SCAN+rVV10_relaxed_to_within_0.01_to_0.2_eV_a_cell": 2}, "structure": {"about": "Relaxed in r²SCAN+rVV10, in Cartesian Å, and without its 84 deepest atoms.", "cell": [[10.972, 0.0, 0.0], [3.312, 10.46, 0.0], [0.0, 0.0, 30.0]], "added": ["Cl 12.08 8.82 13.21", "Cl 4.94 3.59 13.21", "Cl 2.23 1.60 13.21", "Cl 9.37 6.83 13.21", "Cl 5.21 7.81 12.64", "Cl 9.04 2.58 12.64", "Cl 7.66 9.60 12.62", "Cl 11.49 4.37 12.62"], "others": ["O 6.70 0.87 12.00", "O 2.87 6.10 12.00", "Ti 11.94 8.71 11.01", "Ti 4.80 3.49 11.01", "Ti 2.38 1.72 11.00", "Ti 9.53 6.95 11.00", "Ti 5.59 0.05 10.86", "Ti 1.76 5.27 10.86", "O 2.84 3.61 10.85", "O 9.99 8.84 10.85", "Ti 3.98 6.90 10.84", "Ti 7.81 1.67 10.84", "O 4.33 1.59 10.84", "O 11.47 6.82 10.84", "O 11.40 1.87 10.81", "O 7.57 7.10 10.81", "O 5.24 10.27 10.80", "O 9.07 5.04 10.80", "O 9.08 0.16 10.80", "O 5.25 5.39 10.80", "O 2.92 8.58 10.79", "O 6.75 3.35 10.79", "Ti 10.27 3.48 10.68", "Ti 6.44 8.70 10.68", "Ti 7.16 5.22 10.51", "Ti 3.33 10.45 10.51", "O 7.62 9.57 9.57", "O 11.45 4.34 9.57", "O 5.26 7.84 9.55", "O 9.09 2.61 9.55", "O 2.87 6.09 9.50", "O 6.70 0.86 9.50", "O 9.51 6.95 8.83", "O 2.37 1.72 8.83", "O 4.80 3.50 8.82", "O 11.94 8.73 8.82", "O 7.16 5.23 8.75", "O 3.33 10.46 8.75"]}, "run_times": ["r²SCAN+rVV10 relaxation of the starting surface in our DFT code, with other functionals' single points (126 atoms): 2,396 s on 16 vCPUs (Intel Xeon).", "r²SCAN+rVV10 relaxations of a gas in our DFT code, with other functionals' single points, 5 runs (2 to 5 atoms): 93 to 800 s each on 8 vCPUs (AMD EPYC).", "relaxations with the treatment undone, on the learned potential PET-MAD-S (1.6): 161 s on 16 vCPUs (AMD EPYC).", "HSE06 single points in our DFT code, from r²SCAN+rVV10's states, 2 runs (126 to 130 atoms): 1,237 to 4,411 s each on 32 vCPUs (Intel Xeon).", "basin hopping on the learned potentials PET-MAD-XS and PET-MAD-S (1.6), 2 runs (130 atoms): 2,231 to 2,246 s each on 16 vCPUs (AMD EPYC).", "r²SCAN+rVV10 relaxations of a coverage's candidates in our DFT code, with other functionals' single points (130 atoms): 2,490 s on 16 vCPUs (AMD EPYC).", "relaxations with a learned potential, and not DFT, 3 runs (130 atoms): 2 to 3 s each on one shared H100.", "r²SCAN+rVV10 relaxations of the surfaces that products leave behind, in our DFT code, with other functionals' single points (125 atoms): 514 s on 16 vCPUs (AMD EPYC)."]}